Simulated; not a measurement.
{"material": "LaGaO₃/CaTiO₃ on SrTiO₃(001)", "family": "junctions of perovskite oxides", "design": {"substrate": "SrTiO3", "face": "001", "first": "LaGaO3", "second": "CaTiO3"}, "junction": "LaGaO₃/CaTiO₃ on SrTiO₃(001)", "structure": "perovskite", "substrate": "SrTiO₃", "face": "(001)", "method": {"program": "dft", "version": "0.2.0 for most permittivities and relaxations of superlattices", "settings": "PAW at 520 eV. Each layer is relaxed in r²SCAN as a strained bulk crystal. Its band edges are those of a dielectric-dependent hybrid, which is PBE0 with its share of exact exchange set once to the inverse of the layer's electronic permittivity in r²SCAN. r²SCAN adds the shifts from a finer k-mesh and from spin–orbit coupling. The potentials at the atoms of an r²SCAN superlattice line up the two layers, whose middles are held while the interfaces relax, and the barriers are the mean of its two interfaces'."}, "check_against_measurements": {"summary": "The barrier for holes was compared with five measured junctions (Schafranek et al., 2011; Treske et al., 2015; Baniecki et al., 2017; Kim et al., 2019; Hoffmann et al., 2026), which are too few for a verdict. Two of the five are photoemission values that their authors think 0.3 and 0.4 eV too small, and two more junctions were left out since laboratories disagree. Its mean error was 0.58 eV in a value, more than the measured values' mean size of 0.34 eV, and 0.43 eV in a change between two junctions, which beats predicting no change (0.73 eV) only through one of the five. Two barriers calculated as 1.1 eV were measured as 0.16 and 0.30 eV, and one calculated as −0.54 eV as 0.15 eV. HSE06, which hadn't been chosen beforehand, did better on the same five, with 0.37 eV in a value and 0.16 eV in a change. The barrier for electrons did worse than predicting no change, with a mean error of 1.2 eV on six junctions, whose values were derived from valence offsets and gaps, or from tunnelling fits that their authors call underestimates (Kim et al., 2017 and 2019; Cho et al., 2021). Alloys and the gaps are unchecked.", "properties": {"barrier for holes": {"bar": "missed, with too few cases, an error in a change of 0.43 eV, against a bar of 0.35 and 0.73 for predicting no change, and an error in a value of 0.58 eV, against a bar of 0.17", "least_change_taken_as_resolved": "0.75 eV"}}, "failed": {"barrier for electrons": "an error in a change of 0.83 eV, against a bar of 0.13 and 0.27 for predicting no change"}}, "warnings": "An alloy is one small ordered cell, the interfaces are undoped, and the atoms don't vibrate. Whether a layer could be grown, or would relax its strain, separate or take another structure, is untested. Each bulk layer keeps a centre of inversion, so a ferroelectric is calculated unpolarised. The superlattice's free planes can polarise. In five junctions with a titanate, barring their moves in the plane changed the r²SCAN line-up by up to 0.05 eV. Relaxed in the DFT code's r²SCAN, eleven alloys' lattice constants lay from 0.1% below to 0.8% above the interpolated ones, so an alloy's strains can be out by that much. Two B cations in equal amounts are in rock-salt order, whose gap may be far from a random alloy's. The layers share an AO plane at one interface and a BO₂ plane at the other, and the barriers are the mean of the two. Those planes leave no charge even where the cations' valences differ, so any electron gas is left out.", "definitions": "The barrier for electrons is the second layer's conduction edge less the first's, and that for holes is the first's valence edge less the second's. Of the four methods, the last is the result, and the only one that the check against measurements speaks of. The substrate only sets the lattice in the plane. Strain is positive under tension, against a lattice that in an alloy is interpolated linearly between calculated ones.", "barriers_from_the_first_layer_into_the_second_eV": {"r²SCAN": {"electrons": -1.791, "holes": 0.125}, "HSE06": {"electrons": -1.641, "holes": 0.047}, "dielectric-dependent hybrid": {"electrons": -1.749, "holes": -0.186}, "that hybrid with spin–orbit coupling": {"electrons": -1.753, "holes": -0.189}}, "calculated_alignment": "straddling (type I)", "layers": [{"material": "LaGaO₃", "is_an_ordered_model_of_an_alloy": false, "strains_along_the_cell_vectors_in_the_plane_percent": [0.27, 0.27], "principal_strains_in_the_plane_percent": [0.27, 0.27], "strain_along_the_growth_percent": -0.28, "mean_bonds_A": {"Ga–O": 1.982}, "mean_B_O_B_angles_degrees": {"in the plane": 160.0, "across the plane": 157.4}, "electronic_permittivity_r2scan": 4.63, "share_of_exact_exchange": 0.216, "orbitals_of_the_edges_r2scan": {"valence": {"O 2p": 0.932, "La 5p": 0.015, "La 5d": 0.04, "La 4f": 0.008}, "conduction": {"O 2s": 0.251, "O 2p": 0.09, "Ga 4s": 0.512, "La 5s": 0.013, "La 6s": 0.073, "La 5d": 0.052, "La 4f": 0.009}}, "gap_eV": {"r²SCAN": 4.358, "HSE06": 5.389, "dielectric-dependent hybrid": 5.776, "that hybrid with spin–orbit coupling": 5.777}, "structure_before_relaxing_A": {"symbols": ["O", "O", "O", "O", "O", "O", "O", "O", "O", "O", "O", "O", "Ga", "Ga", "Ga", "Ga", "La", "La", "La", "La"], "cell": [[5.524, 0.0, 0.0], [0.0, 5.524, 0.0], [0.0, 0.0, 7.777301]], "positions": [[1.2429, 1.5191, -0.194455], [4.0049, 1.2429, 0.194455], [1.5191, 4.2811, -0.194455], [4.2811, 4.0049, 0.194455], [0.276168, 0.0, 1.944325], [2.485832, 2.762, 1.944325], [1.2429, 1.5191, 4.083106], [4.0049, 1.2429, 3.694196], [1.5191, 4.2811, 4.083106], [4.2811, 4.0049, 3.694196], [-0.276168, 0.0, 5.832976], [3.038168, 2.762, 5.832976], [0.0, 0.0, 0.0], [2.762, 2.762, 0.0], [0.0, 0.0, 3.888651], [2.762, 2.762, 3.888651], [2.762, 0.0, 1.944325], [0.0, 2.762, 1.944325], [2.762, 0.0, 5.832976], [0.0, 2.762, 5.832976]]}, "structure_after_relaxing_A": {"symbols": ["O", "O", "O", "O", "O", "O", "O", "O", "O", "O", "O", "O", "Ga", "Ga", "Ga", "Ga", "La", "La", "La", "La"], "cell": [[5.524, 0.0, 0.0], [0.0, 5.524, 0.0], [0.0, 0.0, 7.768151]], "positions": [[1.249102, 1.516124, 7.479342], [4.011102, 1.245876, 0.288809], [1.512898, 4.278124, 7.479342], [4.274898, 4.007876, 0.288809], [0.384251, 0.051706, 1.942038], [2.377749, 2.813706, 1.942038], [1.249102, 1.516124, 4.172884], [4.011102, 1.245876, 3.595267], [1.512898, 4.278124, 4.172884], [4.274898, 4.007876, 3.595267], [5.139749, -0.051706, 5.826113], [3.146251, 2.710294, 5.826113], [0.0, -0.0, 0.0], [2.762, 2.762, 0.0], [0.0, -0.0, 3.884075], [2.762, 2.762, 3.884075], [2.792411, -0.119571, 1.942038], [-0.030411, 2.642429, 1.942038], [2.731589, 0.119571, 5.826113], [0.030411, 2.881571, 5.826113]]}}, {"material": "CaTiO₃", "is_an_ordered_model_of_an_alloy": false, "strains_along_the_cell_vectors_in_the_plane_percent": [2.28, 2.28], "principal_strains_in_the_plane_percent": [2.28, 2.28], "strain_along_the_growth_percent": -1.46, "mean_bonds_A": {"Ti–O": 1.975}, "mean_B_O_B_angles_degrees": {"in the plane": 156.4, "across the plane": 153.1}, "electronic_permittivity_r2scan": 5.69, "share_of_exact_exchange": 0.176, "orbitals_of_the_edges_r2scan": {"valence": {"O 2p": 0.993}, "conduction": {"O 2p": 0.022, "Ti 3d": 0.977}}, "gap_eV": {"r²SCAN": 2.691, "HSE06": 3.796, "dielectric-dependent hybrid": 3.841, "that hybrid with spin–orbit coupling": 3.834}, "structure_before_relaxing_A": {"symbols": ["O", "O", "O", "O", "O", "O", "O", "O", "O", "O", "O", "O", "Ti", "Ti", "Ti", "Ti", "Ca", "Ca", "Ca", "Ca"], "cell": [[5.524, 0.0, 0.0], [0.0, 5.524, 0.0], [0.0, 0.0, 7.535498]], "positions": [[1.2429, 1.5191, -0.188392], [4.0049, 1.2429, 0.188392], [1.5191, 4.2811, -0.188392], [4.2811, 4.0049, 0.188392], [0.276194, 0.0, 1.883874], [2.485806, 2.762, 1.883874], [1.2429, 1.5191, 3.956141], [4.0049, 1.2429, 3.579357], [1.5191, 4.2811, 3.956141], [4.2811, 4.0049, 3.579357], [-0.276194, 0.0, 5.651623], [3.038194, 2.762, 5.651623], [0.0, 0.0, 0.0], [2.762, 2.762, 0.0], [0.0, 0.0, 3.767749], [2.762, 2.762, 3.767749], [2.762, 0.0, 1.883874], [0.0, 2.762, 1.883874], [2.762, 0.0, 5.651623], [0.0, 2.762, 5.651623]]}, "structure_after_relaxing_A": {"symbols": ["O", "O", "O", "O", "O", "O", "O", "O", "O", "O", "O", "O", "Ti", "Ti", "Ti", "Ti", "Ca", "Ca", "Ca", "Ca"], "cell": [[5.524, 0.0, 0.0], [0.0, 5.524, 0.0], [0.0, 0.0, 7.526673]], "positions": [[1.194969, 1.569515, 7.216688], [3.956969, 1.192485, 0.309985], [1.567031, 4.331515, 7.216688], [4.329031, 3.954485, 0.309985], [0.437428, 0.104485, 1.881668], [2.324572, 2.866485, 1.881668], [1.194969, 1.569515, 4.073322], [3.956969, 1.192485, 3.453351], [1.567031, 4.331515, 4.073322], [4.329031, 3.954485, 3.453351], [5.086572, -0.104485, 5.645005], [3.199428, 2.657515, 5.645005], [0.0, -0.0, 0.0], [2.762, 2.762, 0.0], [0.0, -0.0, 3.763337], [2.762, 2.762, 3.763337], [2.803752, -0.211277, 1.881668], [-0.041752, 2.550723, 1.881668], [2.720248, 0.211277, 5.645005], [0.041752, 2.973277, 5.645005]]}}], "superlattice": {"thicknesses_A": {"CaTiO₃": 20.7, "LaGaO₃": 25.2}, "atoms_held": [1, 3, 6, 8, 11, 14, 17, 20, 23, 26, 29, 31, 34, 36, 39, 42, 45, 48, 51, 53, 56, 59, 63, 66, 70, 73, 76, 79, 82, 85, 89, 92, 95, 98, 102, 105, 108, 111, 115, 118], "structure_before_relaxing_A": {"symbols": ["O", "O", "O", "O", "O", "O", "O", "O", "O", "O", "O", "O", "O", "O", "O", "O", "O", "O", "O", "O", "O", "O", "O", "O", "O", "O", "O", "O", "O", "O", "O", "O", "O", "Ti", "Ti", "Ti", "Ti", "Ti", "Ti", "Ti", "Ti", "Ti", "Ti", "Ti", "Ca", "Ca", "Ca", "Ca", "Ca", "Ca", "Ca", "Ca", "Ca", "Ca", "Ca", "O", "O", "O", "O", "O", "O", "O", "O", "O", "O", "O", "O", "O", "O", "O", "O", "O", "O", "O", "O", "O", "O", "O", "O", "O", "O", "O", "O", "O", "O", "O", "O", "O", "O", "O", "O", "O", "O", "O", "Ga", "Ga", "Ga", "Ga", "Ga", "Ga", "Ga", "Ga", "Ga", "Ga", "Ga", "Ga", "Ga", "La", "La", "La", "La", "La", "La", "La", "La", "La", "La", "La", "La", "La"], "cell": [[5.524, 0.0, 0.0], [0.0, 5.524, 0.0], [0.0, 0.0, 45.944841]], "positions": [[1.194969, 1.569515, 45.634856], [1.194969, 1.569515, 7.216688], [1.194969, 1.569515, 14.743361], [3.956969, 1.192485, 7.836658], [3.956969, 1.192485, 15.363331], [1.567031, 4.331515, 45.634856], [1.567031, 4.331515, 7.216688], [1.567031, 4.331515, 14.743361], [4.329031, 3.954485, 7.836658], [4.329031, 3.954485, 15.363331], [0.437428, 0.104485, 1.881668], [0.437428, 0.104485, 9.408341], [0.437428, 0.104485, 16.935014], [2.324572, 2.866485, 1.881668], [2.324572, 2.866485, 9.408341], [2.324572, 2.866485, 16.935014], [1.194969, 1.569515, 4.073322], [1.194969, 1.569515, 11.599995], [1.194969, 1.569515, 19.126668], [3.956969, 1.192485, 3.453351], [3.956969, 1.192485, 10.980024], [3.956969, 1.192485, 18.506697], [1.567031, 4.331515, 4.073322], [1.567031, 4.331515, 11.599995], [1.567031, 4.331515, 19.126668], [4.329031, 3.954485, 3.453351], [4.329031, 3.954485, 10.980024], [4.329031, 3.954485, 18.506697], [5.086572, 5.419515, 5.645005], [5.086572, 5.419515, 13.171678], [3.199428, 2.657515, 5.645005], [3.199428, 2.657515, 13.171678], [3.199428, 2.657515, 20.698351], [0.0, 0.0, -0.0], [0.0, 0.0, 7.526673], [0.0, 0.0, 15.053346], [2.762, 2.762, 7.526673], [2.762, 2.762, 15.053346], [0.0, 0.0, 3.763337], [0.0, 0.0, 11.29001], [0.0, 0.0, 18.816683], [2.762, 2.762, 3.763337], [2.762, 2.762, 11.29001], [2.762, 2.762, 18.816683], [2.803752, 5.312723, 1.881668], [2.803752, 5.312723, 9.408341], [2.803752, 5.312723, 16.935014], [5.482248, 2.550723, 1.881668], [5.482248, 2.550723, 9.408341], [5.482248, 2.550723, 16.935014], [2.720248, 0.211277, 5.645005], [2.720248, 0.211277, 13.171678], [0.041752, 2.973277, 5.645005], [0.041752, 2.973277, 13.171678], [0.041752, 2.973277, 20.698351], [1.249102, 1.516124, 22.35158], [1.249102, 1.516124, 30.119731], [1.249102, 1.516124, 37.887882], [4.011102, 1.245876, 22.929198], [4.011102, 1.245876, 30.697349], [4.011102, 1.245876, 38.4655], [4.011102, 1.245876, 0.288809], [1.512898, 4.278124, 22.35158], [1.512898, 4.278124, 30.119731], [1.512898, 4.278124, 37.887882], [4.274898, 4.007876, 22.929198], [4.274898, 4.007876, 30.697349], [4.274898, 4.007876, 38.4655], [4.274898, 4.007876, 0.288809], [0.384251, 0.051706, 24.582427], [0.384251, 0.051706, 32.350578], [0.384251, 0.051706, 40.118729], [2.377749, 2.813706, 24.582427], [2.377749, 2.813706, 32.350578], [2.377749, 2.813706, 40.118729], [1.249102, 1.516124, 26.813273], [1.249102, 1.516124, 34.581424], [1.249102, 1.516124, 42.349575], [4.011102, 1.245876, 26.235656], [4.011102, 1.245876, 34.003807], [4.011102, 1.245876, 41.771958], [1.512898, 4.278124, 26.813273], [1.512898, 4.278124, 34.581424], [1.512898, 4.278124, 42.349575], [4.274898, 4.007876, 26.235656], [4.274898, 4.007876, 34.003807], [4.274898, 4.007876, 41.771958], [5.139749, 5.472294, 20.698351], [5.139749, 5.472294, 28.466502], [5.139749, 5.472294, 36.234653], [5.139749, 5.472294, 44.002804], [3.146251, 2.710294, 28.466502], [3.146251, 2.710294, 36.234653], [3.146251, 2.710294, 44.002804], [0.0, -0.0, 22.640389], [0.0, -0.0, 30.40854], [0.0, -0.0, 38.176691], [2.762, 2.762, 22.640389], [2.762, 2.762, 30.40854], [2.762, 2.762, 38.176691], [2.762, 2.762, 0.0], [0.0, -0.0, 26.524464], [0.0, -0.0, 34.292615], [0.0, -0.0, 42.060766], [2.762, 2.762, 26.524464], [2.762, 2.762, 34.292615], [2.762, 2.762, 42.060766], [2.792411, 5.404429, 24.582427], [2.792411, 5.404429, 32.350578], [2.792411, 5.404429, 40.118729], [5.493589, 2.642429, 24.582427], [5.493589, 2.642429, 32.350578], [5.493589, 2.642429, 40.118729], [2.731589, 0.119571, 20.698351], [2.731589, 0.119571, 28.466502], [2.731589, 0.119571, 36.234653], [2.731589, 0.119571, 44.002804], [0.030411, 2.881571, 28.466502], [0.030411, 2.881571, 36.234653], [0.030411, 2.881571, 44.002804]]}, "structure_after_relaxing_A": {"symbols": ["O", "O", "O", "O", "O", "O", "O", "O", "O", "O", "O", "O", "O", "O", "O", "O", "O", "O", "O", "O", "O", "O", "O", "O", "O", "O", "O", "O", "O", "O", "O", "O", "O", "Ti", "Ti", "Ti", "Ti", "Ti", "Ti", "Ti", "Ti", "Ti", "Ti", "Ti", "Ca", "Ca", "Ca", "Ca", "Ca", "Ca", "Ca", "Ca", "Ca", "Ca", "Ca", "O", "O", "O", "O", "O", "O", "O", "O", "O", "O", "O", "O", "O", "O", "O", "O", "O", "O", "O", "O", "O", "O", "O", "O", "O", "O", "O", "O", "O", "O", "O", "O", "O", "O", "O", "O", "O", "O", "O", "Ga", "Ga", "Ga", "Ga", "Ga", "Ga", "Ga", "Ga", "Ga", "Ga", "Ga", "Ga", "Ga", "La", "La", "La", "La", "La", "La", "La", "La", "La", "La", "La", "La", "La"], "cell": [[5.524, 0.0, 0.0], [0.0, 5.524, 0.0], [0.0, 0.0, 45.944841]], "positions": [[1.227516, 1.507705, 45.605121], [1.194969, 1.569515, 7.216688], [1.210776, 1.601055, 14.735843], [3.956969, 1.192485, 7.836658], [3.966007, 1.153989, 15.364065], [1.52581, 4.298955, 45.619481], [1.567031, 4.331515, 7.216688], [1.620848, 4.341795, 14.754916], [4.329031, 3.954485, 7.836658], [4.392871, 3.943459, 15.370776], [0.460928, 0.11513, 1.882667], [0.437428, 0.104485, 9.408341], [0.451684, 0.148834, 16.936959], [2.335498, 2.865299, 1.895866], [2.324572, 2.866485, 9.408341], [2.350007, 2.850489, 16.93291], [1.197274, 1.603598, 4.084301], [1.194969, 1.569515, 11.599995], [1.21679, 1.604708, 19.160209], [3.971351, 1.148616, 3.444308], [3.956969, 1.192485, 10.980024], [3.946846, 1.159736, 18.53035], [1.622506, 4.347649, 4.077786], [1.567031, 4.331515, 11.599995], [1.607902, 4.354828, 19.067236], [4.394855, 3.944337, 3.451159], [4.329031, 3.954485, 10.980024], [4.365368, 3.962697, 18.491056], [5.091467, 5.417805, 5.646982], [5.086572, 5.419515, 13.171678], [3.207948, 2.645388, 5.648005], [3.199428, 2.657515, 13.171678], [3.193089, 2.736885, 20.693108], [-0.019779, -0.027828, 0.05629], [0.0, 0.0, 7.526673], [-0.11362, -0.032759, 15.080079], [2.762, 2.762, 7.526673], [2.647813, 2.766906, 15.028385], [-0.116851, -0.026706, 3.754402], [0.0, 0.0, 11.29001], [-0.089738, -0.068451, 18.792714], [2.632594, 2.779109, 3.767414], [2.762, 2.762, 11.29001], [2.674134, 2.735336, 18.845201], [2.775953, 5.294171, 1.880204], [2.803752, 5.312723, 9.408341], [2.746123, 5.294981, 16.920229], [5.460629, 2.533034, 1.886008], [5.482248, 2.550723, 9.408341], [5.44463, 2.507743, 16.939658], [2.698595, 0.23119, 5.65748], [2.720248, 0.211277, 13.171678], [0.006795, 2.968508, 5.659222], [0.041752, 2.973277, 13.171678], [0.021588, 2.933419, 20.836023], [1.229383, 1.533691, 22.338599], [1.249102, 1.516124, 30.119731], [1.247168, 1.518432, 37.891099], [3.983931, 1.226891, 22.917673], [4.011102, 1.245876, 30.697349], [4.010204, 1.244292, 38.467419], [3.996757, 1.17467, 0.262156], [1.516684, 4.28645, 22.39115], [1.512898, 4.278124, 30.119731], [1.51531, 4.280222, 37.890791], [4.263332, 4.016545, 22.939639], [4.274898, 4.007876, 30.697349], [4.276634, 4.006285, 38.467023], [4.348303, 3.966439, 0.263627], [0.376463, 0.06726, 24.587677], [0.384251, 0.051706, 32.350578], [0.383814, 0.047981, 40.117167], [2.379682, 2.801097, 24.59034], [2.377749, 2.813706, 32.350578], [2.38009, 2.810969, 40.120014], [1.254458, 1.513491, 26.821698], [1.249102, 1.516124, 34.581424], [1.264661, 1.497164, 42.344442], [4.015036, 1.248467, 26.247688], [4.011102, 1.245876, 34.003807], [4.025945, 1.255915, 41.777063], [1.516853, 4.280846, 26.810592], [1.512898, 4.278124, 34.581424], [1.501029, 4.26243, 42.347535], [4.279236, 4.006697, 26.236947], [4.274898, 4.007876, 34.003807], [4.264075, 4.017399, 41.773409], [5.164488, 5.411455, 20.691471], [5.140988, 5.469476, 28.469193], [5.139749, 5.472294, 36.234653], [5.15632, 5.468531, 44.008385], [3.146847, 2.714114, 28.469833], [3.146251, 2.710294, 36.234653], [3.149279, 2.706937, 44.015375], [0.000482, 0.004328, 22.649977], [0.0, 0.0, 30.40854], [-0.000149, 0.000111, 38.175152], [2.752538, 2.768968, 22.647199], [2.762, 2.762, 30.40854], [2.762706, 2.762429, 38.17671], [2.758924, 2.740011, 0.024248], [0.000225, 0.003599, 26.52814], [0.0, 0.0, 34.292615], [0.00149, -0.005067, 42.054094], [2.764642, 2.759836, 26.528197], [2.762, 2.762, 34.292615], [2.763285, 2.761551, 42.063885], [2.789962, 5.401378, 24.608503], [2.792411, 5.404429, 32.350578], [2.792403, 5.407774, 40.119375], [5.494269, 2.646188, 24.562516], [5.493589, 2.642429, 32.350578], [5.495923, 2.645038, 40.1178], [2.718789, 0.133724, 20.817371], [2.732375, 0.11984, 28.470339], [2.731589, 0.119571, 36.234653], [2.730577, 0.122013, 43.997836], [0.030693, 2.881922, 28.46132], [0.030411, 2.881571, 36.234653], [0.031809, 2.867922, 43.996369]]}}, "run_times": ["r²SCAN relaxation of a strained layer in the DFT code, 4 runs (20 atoms): 21 to 95 s each on 16 vCPUs (AMD EPYC, Intel Xeon).", "r²SCAN bands and permittivity of a strained layer in the DFT code, 2 runs (20 atoms): 64 to 72 s each on 16 vCPUs (AMD EPYC).", "r²SCAN, HSE06, dielectric-dependent hybrid and spin–orbit levels of a strained layer in the DFT code, 2 runs (20 atoms): 107 to 117 s each on 16 vCPUs (AMD EPYC, Intel Xeon).", "r²SCAN relaxation of the superlattice (120 atoms): 211 s on 16 vCPUs (AMD EPYC)."]}